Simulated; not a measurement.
{"formula": "CaCuF4", "space_group": "Pnc2", "property": "refractive index and optical absorption", "method": {"name": "r²SCAN by independent particles, moved to HSE06's gap, without excitons, local fields, phonons or spin–orbit coupling", "program": "dft", "known_error": "We have no test on magnets, and in our tests on 54 other crystals with direct gaps over 1.2 eV, it missed the refractive index measured below the gap by 3% on average."}, "notes": ["The onsets share the error of HSE06's gap. In our tests on 44 magnetic insulators of 3d metals, HSE06 missed the measured gap, mostly an edge of absorption, by 0.7 eV on average, and was usually too wide.", "Coordinates of k are in the reciprocal axes of the conventional cell.", "The remaining notes are on the crystal's structure and ground state.", "r²SCAN can choose the wrong magnetic order, or give one to a crystal that really has none."], "caution": "Some of these results are doubtful; see the notes after them.", "structure": {"cell": {"a": 5.184, "b": 5.406, "c": 5.339}, "sites": [["Ca", "2a", 0, 0, 0], ["Cu", "2b", 0.5, 0, 0.4088], ["F", "4c", 0.2027, 0.1772, 0.3481], ["F", "4c", 0.2999, 0.7191, 0.1834]], "relaxed_in": "r²SCAN", "starting_structure": "a calculated one from the Alexandria database"}, "values": {"refractive_index_at_long_wavelengths": 1.5, "electronic_permittivity": 2.25, "refractive_index_at_589_nm": 1.51, "refractive_index_at_589_nm_by_polarisation": {"along a": 1.52, "along b": 1.52, "along c": 1.5}, "birefringence_at_long_wavelengths": 0.021, "birefringence_at_589_nm": 0.02, "abbe_number": 52, "onset_of_direct_absorption_at_1_per_μm_eV": 4.38, "onset_above_band_gap_eV": 0.4, "onset_of_direct_absorption_at_10_per_μm_eV": 4.44, "direct_absorption_at_589_nm_per_μm": 0, "efficiency_of_an_ideal_solar_cell_0.5_μm_thick_by_direct_absorption_percent": 0.0}, "ground_state": {"method": "r²SCAN", "program": "dft", "energy_above_hull_meV_per_atom": 83, "magnetic_order": "ferromagnetic", "kind_of_order_is_decided_in_this_method": false}, "notes_on_the_results": {"notes": ["Every transition is moved up by 3.13 eV, which makes the least direct gap 3.98 eV, as in HSE06. That is also its band gap.", "The transition across r²SCAN's least direct gap, at the zone-boundary point k = (0.5, 0, 0), is forbidden or nearly so: its Kane energy 2|p|²/m is under 0.01 eV. No transition at that point up to 3.0 eV higher has a mean Kane energy of 1 eV.", "Direct absorption that is under 1 per μm, but can still matter in a thick piece, begins at the least direct gap of 3.98 eV.", "The polarisations' onsets lie close together: their spread, from where one reaches 1 per μm to where all do, is 0.03 eV.", "Up to 11 eV, the mean ε₂, smoothed by 0.1 eV, has peaks of 0.88 at 4.6 eV, 1.2 at 7.5 eV and 0.85 at 9.4 eV.", "The shift exceeds the gap that it corrects, so the strength of the absorption near the edge is uncertain. Where that absorption is strong, the index is uncertain too, even at long wavelengths. In a magnet one shift for all transitions is crude, and those within an ion's own shell, which colour many such crystals, are missing.", "The remaining notes are on the crystal's structure and ground state.", "The crystal's relaxation moved far from the starting structure.", "The crystal lies 83 meV per atom above another structure of this formula, a measured one (COD 1534090) in space group I4/mcm.", "The magnetic order is undecided, since the lowest states are too close to rank with confidence.", "The gap depends on the order: in r²SCAN and on the same k-points, another state, with opposed spins and no net moment, has a gap that is 0.07 eV wider.", "Without a U, the gap in r²SCAN of a compound with moments on an open d shell can be several times too narrow."]}, "run_times": {"this_property": ["HSE06 single point with band energies (12 atoms, 54 k-points, bands at 6 k-points, spin-polarised): 34 s on 16 vCPUs (AMD EPYC).", "r²SCAN single point with independent-particle optics (12 atoms, 256 k-points, 102 bands, k·p interpolation between the k-points, spin-polarised): 2.1 min on 4 vCPUs (AMD EPYC).", "r²SCAN single point with independent-particle optics (12 atoms, 256 k-points, 1 k-point for the optics, 26 empty bands, spin-polarised): 2.1 min on 4 vCPUs (AMD EPYC).", "Together these used 26 vCPU-minutes."]}}